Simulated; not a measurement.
{"material": "amorphous B₅₁Ti₂₅Al₂₄ oxide", "nominal_atomic_percent": {"Al": 9.14, "B": 19.43, "O": 61.9, "Ti": 9.52}, "how_its_cells_were_made": "The learned potential PET-MAD-S 1.6 cooled 6 melts of about 98 atoms (starting temperature 3400 to 4100 K) at 93 to 110 K/ps, with its pressure corrected to DFT's, to 45% of their starting temperature, and then to 300 K in a few ps. VASP, in r²SCAN+rVV10 without spin, then relaxed each glass's atoms and volume at 0 K. Springs kept the hot anions from pairing. So fast a quench leaves more disorder than a real glass has, and the composition may really crystallise or unmix.", "cell": "Number 6 of 6. One cell's values scatter about the glass's.", "atoms_in_the_cell": {"Al": 9, "B": 19, "O": 60, "Ti": 9}, "structure": {"method": "A learned potential's quench, last relaxed in r²SCAN+rVV10 by our DFT code.", "cubic_cell_side_angstrom": 10.218, "positions_angstrom": {"Al": [[1.74, 4.58, 3.65], [4.77, 1.28, 3.03], [7.32, 1.94, 2.52], [5.9, 1.27, 5.66], [4.34, 8.45, 9.16], [5.41, 1.1, 10.21], [8.43, 5.31, 9.23], [0.93, 4.92, 9.59], [0.84, 2.19, 5.48]], "B": [[1.31, 0.26, 8.89], [0.86, 9.48, 3.26], [7.26, 1.5, 8.17], [1.68, 7.3, 3.72], [8.36, 8.12, 8.53], [0.65, 7.39, 1.63], [6.06, 4.65, 0.72], [6.88, 9.5, 9.65], [7.0, 5.92, 6.47], [2.09, 1.36, 2.23], [3.79, 8.58, 6.59], [1.81, 7.56, 9.86], [1.82, 3.37, 1.19], [9.41, 3.29, 3.56], [10.07, 3.95, 7.15], [3.0, 0.34, 5.3], [4.23, 6.35, 7.51], [3.25, 1.86, 8.47], [10.13, 6.2, 5.89]], "O": [[4.19, 9.3, 7.63], [9.77, 5.13, 0.47], [5.4, 2.77, 6.51], [4.29, 4.97, 7.19], [7.26, 0.89, 6.94], [8.74, 6.98, 9.01], [2.8, 8.45, 9.93], [9.31, 6.62, 4.9], [4.93, 6.91, 3.76], [7.41, 4.96, 0.48], [4.55, 1.99, 8.98], [7.27, 2.83, 8.36], [0.05, 2.64, 6.97], [5.86, 1.71, 1.55], [4.73, 6.81, 8.66], [10.16, 4.42, 3.3], [2.9, 2.54, 7.35], [7.57, 6.17, 3.01], [8.96, 9.19, 5.31], [1.81, 7.4, 2.34], [0.61, 7.88, 0.38], [3.37, 1.74, 2.17], [3.99, 1.29, 4.96], [4.41, 4.24, 4.39], [9.82, 4.48, 8.4], [0.58, 7.14, 6.66], [5.35, 4.3, 9.83], [2.43, 0.99, 9.14], [7.15, 8.67, 3.37], [1.28, 9.65, 7.78], [7.02, 0.77, 9.33], [8.59, 1.22, 1.6], [6.33, 1.66, 3.97], [3.75, 7.2, 6.52], [7.14, 7.29, 6.34], [9.75, 2.23, 4.29], [4.68, 9.74, 2.86], [1.68, 0.63, 5.49], [7.11, 5.28, 7.75], [9.09, 8.95, 7.7], [1.17, 2.2, 1.71], [2.26, 4.33, 2.04], [1.77, 0.15, 2.86], [5.46, 9.5, 10.11], [5.61, 4.65, 1.98], [7.91, 9.15, 0.35], [0.24, 0.31, 9.74], [1.14, 8.49, 4.28], [10.17, 4.85, 6.11], [1.81, 6.35, 9.25], [9.85, 9.32, 2.7], [7.02, 8.65, 8.49], [1.88, 6.17, 4.38], [9.72, 6.91, 2.24], [2.03, 3.39, 4.94], [6.69, 5.18, 5.39], [8.18, 3.45, 2.88], [5.98, 9.67, 5.51], [1.82, 3.54, 10.06], [3.41, 9.22, 5.39]], "Ti": [[8.77, 5.2, 2.02], [7.5, 9.08, 6.46], [0.36, 8.9, 6.44], [5.42, 8.66, 3.97], [9.37, 10.06, 0.91], [5.76, 5.35, 3.72], [8.68, 7.78, 3.65], [3.74, 3.51, 5.91], [5.76, 3.88, 8.11]]}}, "density": {"method": "The volume that VASP's r²SCAN+rVV10 gave after the learned potential's quench.", "known_error": "It was 4% from the measured density (root mean square) in 45 oxide glasses and dense films.", "g_per_cm3": 2.86}, "thermal_conductivity": {"method": "Calculated by the harmonic theory of Allen and Feldman, in r²SCAN+rVV10 without spin, by our plane-wave PAW DFT code. That relaxed the cell's atoms again at its volume, to 0.003 eV/Å, and found its force constants by perturbation theory, at 500 eV and Γ. They were interpolated to 4×4×4 wavevectors, with the long-ranged forces of the Born charges. A mode's diffusivity sums its couplings to the others by the heat flux, and we gave that sum's delta function a Gaussian's standard deviation of 1.7 meV, which is four spacings of the lower half of the modes. The modes have Bose–Einstein statistics, and the structure is frozen at every temperature. Anharmonicity, the long free paths of sound waves, any electrons' heat and a film's interfaces are left out.", "known_error": "It usually reads low, and it failed its check on films. For about 55 bulk oxide glasses at room temperature, it gave a median 0.8 of the measured value, and 0.65 to 1.1 for eight in ten. About a quarter of those were measured as diffusivities, which we multiplied by our own heat capacities. For 19 oxide and nitride films the median was 0.8 too, but that range was 0.5 to 1.6, and it predicted the changes between one laboratory's films no better than assuming none. In–Zn and In–Ga–Zn oxides read 0.45 to 0.75, and no oxide of Hf or Zr could be checked. Other temperatures are nearly unchecked, and the cold values can be much lower still, as Si₃N₄'s was at 100 K.", "at_300_k_w_per_m_k": 0.87, "along_x_y_and_z_at_300_k_w_per_m_k": [0.774, 0.92, 0.915], "by_temperature_w_per_m_k": {"100 K": 0.421, "150 K": 0.59, "200 K": 0.712, "250 K": 0.802, "300 K": 0.87, "400 K": 0.963, "500 K": 1.02, "600 K": 1.06}}, "dielectric_response": {"method": "Perturbation theory in r²SCAN+rVV10 by our DFT code, on a shifted 2×2×2 mesh, with the ions' part from the harmonic modes at Γ. One soft mode can dominate that part in a cell.", "known_error": "These weren't themselves checked against measurements. In 356 oxide cells both constants were a median 2% above those of a method in VASP, whose static constant erred by about 25% against measured oxides. That one was 1.6 to 1.8 times too high for five of nine films with much La or Zr, and only 0.4 to 0.6 of the four highest measured constants, those of Nb₂O₅, SrTa₂O₆, LaLuO₃ and a bismuth borate.", "electronic_dielectric_constant": 3.24, "static_dielectric_constant": 10.7, "mean_born_charges_e": {"Al": 2.99, "B": 2.43, "O": -1.87, "Ti": 4.36}}, "run_times": ["r²SCAN+rVV10 relaxation, perturbation theory with a field and Allen–Feldman sums in our DFT code (97 atoms): 291 s on 16 vCPUs (AMD EPYC)."]}